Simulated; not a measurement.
{"formula": "LaMgMnSnO6", "space_group": "Pc", "property": "magnetic ordering temperature, exchange couplings and magnons", "method": {"name": "r²SCAN+U (U = 1.7 eV on Mn) fit to collinear orders' energies, with a classical Monte Carlo", "program": "The DFT code and UppASD 6.0.2", "known_error": "On oxides and fluorides with a U it was mostly too low, and came within a quarter of the measured ordering temperature for 7 of 9 in our first test but only 1 of 11 in a second, where it gave 0.1 to 2 times the measured one, and it was far too high for a ferromagnetic iodide."}, "notes": ["These values belong to the calculated collinear order, which may well not be the real one, and another order would have others.", "The couplings are from the energies of collinear orders, with the relaxed crystal held. 21 runs were made, in cells of up to 40 atoms. The k-meshes have 18 to 36 points.", "The model leaves out anisotropy, which can hold a collinear order against a small gain.", "The Curie–Weiss temperature is much rougher than an ordering temperature, and can have the wrong sign where couplings compete.", "A coupling's neighbours are the number of such pairs that an atom of its first site has, on average.", "With the same couplings, quantum spins S would have mean-field and Curie–Weiss temperatures (S + 1)/S times as large as these classical ones.", "With a U the couplings and magnons may still be too strong. Classical spins order too low, which can hide that in the temperature.", "The values leave out spin–orbit coupling.", "The remaining notes are on the crystal's structure and ground state.", "In our tests on oxides, the gap in r²SCAN with a U missed measured ones by 0.5 eV on average, and was about as often too wide as too narrow.", "r²SCAN+U can choose the wrong magnetic order, or give one to a crystal that really has none."], "caution": "Some of these results are doubtful; see the notes after them.", "values": {"neel_temperature_K": null, "mean_field_temperature_K": null, "curie_weiss_temperature_K": -3.3, "model_keeps_the_order": false, "magnon_bandwidth_meV": null, "mean_spins_with_what_they_induce_μB": {"Mn": 4.0}, "chief_couplings": [{"pair": "Mn–Mn", "distance_Å": 5.31, "neighbours": 2, "spins": "parallel", "J_meV": 0.2}, {"pair": "Mn–Mn", "distance_Å": 5.53, "neighbours": 2, "spins": "opposed", "J_meV": 0.18}, {"pair": "Mn–Mn", "distance_Å": 5.53, "neighbours": 2, "spins": "opposed", "J_meV": 0.06}, {"pair": "Mn–Mn", "distance_Å": 5.68, "neighbours": 2, "spins": "opposed", "J_meV": -0.65}, {"pair": "Mn–Mn", "distance_Å": 5.68, "neighbours": 2, "spins": "opposed", "J_meV": -0.22}, {"pair": "Mn–Mn", "distance_Å": 7.64, "neighbours": 2, "spins": "parallel", "J_meV": -0.03}, {"pair": "Mn–Mn", "distance_Å": 8.22, "neighbours": 2, "spins": "parallel", "J_meV": 0.03}]}, "structure": {"cell": {"a": 5.31, "b": 5.493, "c": 9.609, "beta": 121.31}, "sites": [["Mg", "2a", 0, 0.1896, 0], ["La", "2a", 0.4451, 0.289, 0.4916], ["Mn", "2a", 0.2043, 0.2499, 0.7429], ["Sn", "2a", 0.7152, 0.2496, 0.2429], ["O", "2a", 0.0621, 0.0136, 0.308], ["O", "2a", 0.3404, 0.458, 0.1854], ["O", "2a", 0.4063, 0.0249, 0.6757], ["O", "2a", 0.6342, 0.2848, 1.0127], ["O", "2a", 0.8585, 0.1894, 0.4822], ["O", "2a", 0.9869, 0.4414, 0.8184]], "relaxed_in": "r²SCAN+U (U = 1.7 eV on Mn)", "starting_structure": "a guess, made by putting other elements into a known structure and scaling its cell"}, "ground_state": {"method": "r²SCAN+U", "program": "dft", "energy_above_hull_meV_per_atom": 127, "magnetic_order": "antiferromagnetic"}, "notes_on_the_results": {"notes": ["They are fitted to E = −Σ J e·e over pairs of unit vectors, so a positive J favours parallel spins. There are 8 couplings, out to 8.2 Å, which take in those of longer bonds. Of the couplings, 1 is too small to tell from none, and taken as none. The fit has no separate term for one bond within that reach, at 7.64 Å, so its coupling is either missing or taken in by others. The fit misses the energies by 0.01 meV per spin, where those energies span 2.2 meV per spin. With only 7 of the couplings it misses by 0.03, so the others may be standing in for something else, and the results are rough. One of the orders lies 0.08 meV per spin below the calculated order.", "All of one atom's couplings add up to: Mn +1.67 meV. In such a sum each counts as positive where it favours this order. In the model, parallel spins lie 1.3 meV per spin above this order, with the structure held.", "Cooled in UppASD, the model ends in another collinear order, 0.08 meV per spin below this order. That gain is 8.3% of the cooled state's energy. In that state the Mn–Mn pairs at 5.31 Å that are parallel in this order have a mean cosine of −1.00, and the Mn–Mn pairs at 5.53 Å that are opposed in this order have a mean cosine of +1.00.", "In a classical Monte Carlo (UppASD) the cooled state orders at 3.7 K, against 7.0 K in mean field. Since that state isn't the collinear order that was calculated, neither of its temperatures is given as a value. In one direction the order has next to no stiffness, so the Monte Carlo's figure depends much on the shape of the sample that was simulated, and isn't given as a value."]}, "run_times": {"this_property": ["r²SCAN+U single point, 20 runs (spin-polarised): from 13 s (20 atoms, 36 k-points) to 37 s (40 atoms, 24 k-points) on 16 vCPUs (AMD EPYC), summing to 7.9 min.", "r²SCAN+U single point (20 atoms, 36 k-points, spin-polarised): 28 s on 4 vCPUs (AMD EPYC).", "UppASD, classical Heisenberg Monte Carlo temperature scan with the model's ground state (2 spins and 14 couplings per cell, supercells of some thousands of spins): 49 s on 16 vCPUs (AMD EPYC).", "Together these used 2.4 vCPU-hours."]}}